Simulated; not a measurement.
{"formula": "Ag4TeSe5", "space_group": "I4/m", "property": "electric field gradients and quadrupole couplings", "method": {"name": "r²SCAN", "program": "dft", "known_error": "In our tests on 74 crystals, 83 quadrupole couplings of various elements lay typically 10% from the measured ones, and within 25% four times in five, though small ones can be far off."}, "notes": ["The gradients are for atoms at rest. Vzz is the tensor's principal value of largest size. A site's number counts its element's sites in the structure's order.", "Spin–orbit coupling is left out, which can move the gradients at and beside Te. In our tests it moved some heavy elements' by next to nothing, and Bi's in Bi₂Se₃ by over half."], "caution": "Some of these results are doubtful; see the notes after them.", "values": {"sites": {"Ag": {"Vzz_1e21_V_per_m2": 1.35, "asymmetry": 0.94, "Vzz_axis": "at right angles to c (towards a neighbouring Se)"}, "Te": {"Vzz_1e21_V_per_m2": -16.6, "asymmetry": 0.0}, "Se1": {"Vzz_1e21_V_per_m2": 26.6, "asymmetry": 0.0}, "Se2": {"Vzz_1e21_V_per_m2": 12.6, "asymmetry": 0.41}}}, "structure": {"cell": {"a": 8.873, "c": 5.557}, "sites": [["Ag", "8h", 0.2032, 0.3952, 0], ["Te", "2a", 0, 0, 0], ["Se", "2b", 0, 0, 0.5], ["Se", "8h", 0.0897, 0.699, 0]], "relaxed_in": "r²SCAN", "starting_structure": "a calculated one from the Alexandria database"}, "ground_state": {"method": "r²SCAN", "program": "dft", "energy_above_hull_meV_per_atom": 17, "magnetic_order": "none"}, "notes_on_the_results": {"notes": ["By Löwdin's projections, Ag's d orbitals hold 9.80 electrons, and dxy + dx²−y² − (dxz + dyz)/2 − dz² is −0.03, with z along the axis of Vzz. These counts move charge from anions to cations, so they compare only between sites with like neighbours, and to about 0.03 electron. A positive imbalance makes Vzz more positive, but uneven p orbitals, which aren't counted, often outweigh it.", "At Te, Se1 and Se2, a coarser mesh of k-points may change the gradient by up to a quarter, or by 0.04 × 10²¹ V/m² where it is small.", "Where the asymmetry is near 1, Vzz's sign and axis say little."]}, "run_times": {"this_property": ["r²SCAN single point with electric field gradients, 2 runs (10 atoms): 14 s (864 k-points) and 15 s (2,048 k-points) on 16 vCPUs (AMD EPYC).", "r²SCAN single point (10 atoms, 384 k-points): 17 s on 4 vCPUs (AMD EPYC).", "Together these used 8.9 vCPU-minutes."]}}